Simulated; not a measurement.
{"formula": "Sc3Mg12Ag", "space_group": "P4/mmm", "property": "magnetic ground state among collinear orders", "method": {"name": "r²SCAN", "program": "dft", "known_error": "On metals with no moment on V to Ni or in an f shell in our tests, it told rightly whether a magnet has a net moment or is an antiferromagnet in 4 of 7, gave moments to 7 of 18 that have no magnetic order, and made weak magnets' moments several times too large. Its competing phases and elements may have used any of our builds. Put on one zero, their energies agreed within 0.13 meV per atom in nine of ten, but about one magnetic run in fifty ended in another state."}, "notes": ["The moments are spins alone, and a site's is that within a sphere whose radius is about 0.4 of its atom's shortest bond.", "A label such as Sc1 counts that element's sites, in the structure's order."], "caution": "Some of these results are doubtful; see the notes after them.", "structure": {"cell": {"a": 4.53, "c": 17.267}, "sites": [["Sc", "1a", 0, 0, 0], ["Sc", "2g", 0, 0, 0.2587], ["Mg", "1c", 0.5, 0.5, 0], ["Mg", "1d", 0.5, 0.5, 0.5], ["Mg", "2h", 0.5, 0.5, 0.2626], ["Mg", "4i", 0, 0.5, 0.1299], ["Mg", "4i", 0, 0.5, 0.389], ["Ag", "1b", 0, 0, 0.5]], "relaxed_in": "r²SCAN", "starting_structure": "a calculated one from the Alexandria database"}, "values": {"magnetic_order": "antiferromagnetic", "kind_of_order_is_decided_in_this_method": true, "net_moment_μB_per_formula_unit": 0.0, "site_moments_μB": {"Sc1": [0.6, -0.6], "Sc2": [0.48, -0.48]}, "list_of_orders": [{"order": "the ground state's order (spins opposed in all of the Sc1–Sc1 pairs at 4.51 Å, all of the Sc2–Sc2 pairs at 4.51 Å and none at 8.38 Å)", "energy_meV_per_magnetic_atom": -12.9}, {"order": "spins opposed in all of the Sc1–Sc1 pairs at 4.51 Å, all of the Sc2–Sc2 pairs at 4.51 Å and all at 8.38 Å", "energy_meV_per_magnetic_atom": -11.6}, {"order": "spins opposed in all of the Sc2–Sc2 pairs at 4.51 Å and all at 8.38 Å (0.3 μB on only 2/3 of the Sc)", "energy_meV_per_magnetic_atom": -1.6}, {"order": "no moments", "energy_meV_per_magnetic_atom": 0}]}, "ground_state": {"method": "r²SCAN", "program": "dft", "energy_above_hull_meV_per_atom": 18}, "notes_on_the_results": {"notes": ["By their coarse meshes of k-points, the list's energies can be several meV off.", "Spins are opposed in all of the Sc1–Sc2 pairs at 4.47 Å and in all of the Sc1–Sc1 pairs at 4.53 Å. Only some starts reach its moments, and DFT often gives such a metal moments that the real one lacks, so this one's may not be real.", "This is the lowest state found from 14 collinear starts. The list's distances and energies, per Sc, are from rougher runs with fewer k-points, on the structure relaxed from parallel spins. With the two compared states relaxed and with the full k-points, this state lies 16.1 meV per Sc below the state without moments."]}}